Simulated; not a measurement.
{"formula": "DyPtP", "space_group": "P-6m2", "property": "surface energy and work function", "of": {"face": "(1 0 -1 0)", "terminations": ["Dy, with Pt at 1.18 Å beneath it as cut", "P, with Pt at 1.18 Å beneath it as cut"]}, "method": {"name": "r²SCAN on a slab", "program": "our DFT code", "known_error": "In our r²SCAN tests, work functions were 0.2 eV too low on average and up to 0.7 (37 faces of 16 crystals), and five elements' mean surface energies within 21% of measurement; compounds' are untested."}, "notes": ["The surface stress is rough: in our test on one face of a metal, it went from 0.8 to 1.9 N/m with the mesh and the thickness.", "The cut breaks 25.1 Dy–P (3.06 Å), 12.5 Dy–Pt (3.06 Å) and 6.3 Pt–P (2.37 Å) bonds per nm², for the two new faces together.", "The slab's two sides differ, so its energy and stress are their means, and any pair of numbers is in the order of the terminations.", "The slab is bare and stoichiometric. A learned potential (PET-OMat) chose its cut and starting positions, from which r²SCAN relaxed it, with its middle held. A reconstruction may have been missed, and no other thickness was tried.", "The values leave out spin–orbit coupling.", "The remaining notes are on the crystal's structure and ground state.", "Dy is calculated as trivalent, with its 4f electrons held in the core, so their moment and levels are left out. Its PAW file is pslibrary's, regenerated with an added f projector that was set by agreement with VASP.", "The ground state's values with spin–orbit coupling are our DFT code's without it, plus the changes that VASP finds in r²SCAN, since our DFT code can't add it with our PAW files that hold 4f electrons in the core."], "caution": "The crystal's structure or ground state is in some doubt; see the notes after the results.", "structure": {"cell": {"a": 4.1, "c": 3.888}, "sites": [["Dy", "1a", 0, 0, 0], ["Pt", "1d", "1/3", "2/3", 0.5], ["P", "1f", "2/3", "1/3", 0.5]], "relaxed_in": "r²SCAN", "starting_structure": "a calculated one from the Materials Project", "slab": {"atoms": 12, "thickness_A": 14.2, "surface_cell": {"a": 3.89, "b": 4.1, "gamma": 90.0}}}, "values": {"mean_surface_energy_J_per_m2": 1.82, "work_function_eV": [3.1, 5.64], "mean_tensile_surface_stress_averaged_over_directions_N_per_m": 0.8, "outer_atoms_move_out_from_slab_middle_A": [{"Dy": -0.28}, {"P": -0.23}]}, "ground_state": {"method": "r²SCAN", "program": "our DFT code", "energy_above_hull_meV_per_atom": 0, "magnetic_order_without_4f_moments": "none"}, "notes_on_the_results": {"notes": ["Another cut of this face gives 1.8 J/m², as the mean of its two sides.", "The remaining notes are on the crystal's structure and ground state.", "Only estimates put some other structures of this formula higher, so one may still be lower. They rest on stored DFT results in VASP's r²SCAN, shifted by a fit to the scale of our DFT code's r²SCAN. Only the shift depends on structures that a learned potential relaxed."]}, "run_times": {"this_property": ["The learned potential PET-OMat, first guess at the structure, which DFT may not use (3 atoms): 8 s on 4 vCPUs (AMD EPYC).", "The learned potential PET-OMat, screening and relaxations of candidate slabs, 3 runs (at most 112 atoms): from 17 s (1 face) to 2.3 min (12 faces) on 16 vCPUs (AMD EPYC), summing to 3.2 min.", "Our DFT code, r²SCAN relaxation in a fixed cell, 4 runs (cell with vacuum): from 19 s (12 atoms, 90 k-points, 5 steps) to 57 s (24 atoms, 54 k-points, 6 steps) on 16 vCPUs (AMD EPYC), summing to 2.4 min.", "Our DFT code, r²SCAN single point, 5 runs: from 18 s (6 atoms, 1,904 k-points) to 48 s (24 atoms, 112 k-points, cell with vacuum) on 16 vCPUs (AMD EPYC), summing to 2.4 min.", "Our DFT code, r²SCAN single point, 2 runs (3 atoms): 36 s (3,724 k-points) and 82 s (4,900 k-points) on 4 vCPUs (AMD EPYC).", "Together these used 2.3 vCPU-hours.", "These runs were for 4 cuts of its faces together."]}}